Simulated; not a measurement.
{"material": "amorphous Al₅₄Si₄₆ oxide", "family": "silicate glasses and oxynitrides", "design": {"base": "Si", "second": "Al", "second_percent": 54, "third": null, "third_percent": 0, "fourth": null, "fourth_percent": 0, "nitrogen": 0}, "nominal_atomic_percent": {"Al": 19.78, "O": 63.37, "Si": 16.85}, "method": "One cell of this glass, which learned potentials quenched from the melt and DFT then relaxed. One cell's values scatter about the glass's. Springs kept the hot anions from pairing. So fast a quench leaves more disorder than a real glass has, and the composition may really crystallise or unmix. VASP then calculated the cells in r²SCAN+rVV10 at one k-point, without spin. A cell counts as relaxed if no force is over 0.15 eV/Å. A learned potential proposes how the ions follow a strain or a field, and directions in which it slides are pinned. That can leave one cell's modulus a fifth too high. The moduli are Voigt's averages, an upper bound. Neighbours are counted within 1.32 times the cation's usual distance to its three nearest anions, and their means are over the cations. The mean bond length averages each kind of bond's median. The formation energy is from the elements' crystals and molecules, whose runs had their own cutoff and k-meshes, with no correction. The electrons' responses are plain r²SCAN's. The spectrum is of independent electrons on a finer mesh, with the empty bands raised by HSE06's shift. Tauc's line is fitted where α is 30,000 to 200,000 per cm, and no gap is given where it ends well below the cells' lowest transitions. The index is at 633 nm, from ε∞ in a finite field, with that spectrum's dispersion.", "check_against_measurements": {"summary": "Against measurements on dense films and bulk glasses of oxides and oxynitrides, this method's mean error, and its root-mean-square error in a change, were: density 1% low and 5% (45 cases); Young's modulus 18% low and 21% (29 cases); index 1% high and 3% (34 cases); dielectric constant κ 3% low and 37% (76 cases); Tauc gap 13% low and 23% (31 cases, and 1 with no value). Over amorphous materials of all sorts, they were 1% high and 2% for 50 bond lengths, and 1% high and 13% for 53 coordination numbers. No formation energy or thermal conductivity was compared.", "properties": {"density": {"bar": "met", "least_change_taken_as_resolved": "12%"}, "Young's modulus": {"bar": "missed, with an error in a change of 21% (23% among films), against a bar of 11% and 64% for predicting no change", "least_change_taken_as_resolved": "26%"}, "refractive index": {"bar": "missed, with an error in a change of 4.1% among films, against a bar of 3.5% and 19% for predicting no change", "least_change_taken_as_resolved": "7%"}, "dielectric constant κ": {"bar": "missed, with an error in a change of 37% (45% among films), against a bar of 15% and 90% for predicting no change", "least_change_taken_as_resolved": "57%"}, "Tauc gap": {"bar": "missed, with an error in a change of 23%, against a bar of 9% and 39% for predicting no change", "least_change_taken_as_resolved": "26%"}, "mean bond length": {"bar": "missed, with an error in a change of 2.7% among films, against a bar of 2% and 22% for predicting no change", "least_change_taken_as_resolved": "4%"}, "mean coordination number": {"bar": "missed, with an error in a change of 13% (15% among films), against a bar of 10% and 69% for predicting no change", "least_change_taken_as_resolved": "17%"}}}, "atoms_in_the_cell": {"Al": 20, "O": 64, "Si": 17}, "density_g_per_cm3": 2.733, "youngs_modulus_gpa": 88.729, "mean_coordination": 4.243, "mean_bond_length_angstrom": 1.725, "formation_energy_ev_per_atom": -3.039, "static_dielectric_constant": 6.733, "refractive_index": 1.584, "tauc_gap_ev": 6.463, "bulk_modulus_gpa": 68.474, "shear_modulus_gpa": 34.551, "electronic_dielectric_constant": 2.478, "hse06_gap_between_levels_at_gamma_ev": 5.606, "failures": [], "structure_from_the_learned_potential": {"cubic_cell_side_angstrom": 10.776, "positions_angstrom": {"Al": [[2.764, 2.524, 4.123], [4.351, 5.422, 10.423], [2.722, 1.761, 1.236], [5.641, 5.919, 5.238], [0.146, 6.496, 5.704], [7.337, 3.375, 6.093], [9.467, 8.87, 6.975], [5.16, 8.435, 10.342], [8.909, 5.809, 7.788], [5.187, 6.986, 2.214], [6.328, 4.283, 8.628], [1.943, 8.413, 5.663], [8.494, 0.362, 1.87], [10.7, 1.776, 10.766], [7.774, 0.505, 7.211], [8.508, 0.442, 4.612], [3.165, 5.504, 4.492], [8.675, 5.598, 4.423], [6.919, 7.468, 8.58], [4.209, 3.881, 7.296]], "O": [[9.337, 5.768, 6.013], [4.798, 10.173, 3.047], [3.707, 9.054, 9.62], [3.72, 1.209, 4.593], [0.142, 8.344, 5.966], [10.184, 1.112, 1.586], [1.713, 3.385, 5.214], [0.333, 8.929, 10.752], [1.441, 9.273, 8.371], [6.704, 7.834, 2.074], [3.333, 8.429, 6.963], [6.996, 5.764, 8.018], [0.42, 2.849, 7.51], [9.222, 1.219, 7.762], [9.666, 2.839, 9.734], [9.748, 9.631, 8.516], [3.134, 0.1, 1.093], [0.135, 6.22, 7.618], [4.591, 4.429, 8.983], [7.582, 1.625, 5.704], [1.001, 7.394, 2.012], [8.195, 7.251, 4.021], [8.493, 7.596, 7.712], [5.009, 5.322, 1.404], [10.514, 6.034, 3.913], [9.329, 8.348, 1.779], [2.239, 4.686, 7.46], [2.149, 5.331, 3.11], [5.745, 7.521, 5.767], [6.83, 0.235, 8.659], [1.414, 2.747, 0.398], [5.033, 10.025, 5.716], [5.564, 10.284, 0.319], [7.973, 1.626, 2.939], [7.007, 8.673, 10.016], [4.328, 8.319, 1.275], [3.947, 3.769, 3.608], [1.705, 1.665, 2.831], [3.17, 2.459, 7.18], [8.435, 10.054, 6.062], [4.656, 6.365, 3.77], [7.061, 3.533, 9.971], [1.96, 6.657, 5.371], [5.947, 3.326, 7.181], [0.796, 4.769, 9.612], [0.316, 4.938, 1.417], [7.028, 4.877, 5.163], [5.701, 8.614, 7.996], [4.245, 5.05, 5.921], [8.977, 5.347, 9.627], [0.581, 0.558, 9.812], [0.652, 9.9, 2.476], [8.093, 0.198, 0.237], [8.794, 3.998, 3.688], [2.693, 9.521, 4.59], [10.231, 0.756, 4.204], [2.796, 5.105, 0.312], [8.108, 9.95, 3.203], [4.123, 2.757, 1.287], [2.43, 6.837, 8.888], [6.375, 3.56, 2.574], [8.654, 3.751, 7.386], [8.664, 3.601, 1.155], [5.373, 6.758, 9.978]], "Si": [[4.834, 3.855, 2.227], [8.533, 4.009, 10.364], [9.696, 2.663, 8.019], [0.275, 9.823, 9.383], [5.019, 8.653, 6.574], [1.389, 5.679, 8.433], [0.763, 5.921, 2.66], [1.374, 4.451, 0.297], [8.055, 8.273, 2.818], [4.025, 10.44, 4.488], [4.395, 9.983, 1.494], [6.966, 10.316, 10.091], [7.955, 3.236, 2.588], [2.762, 8.402, 8.569], [0.368, 0.656, 2.905], [0.136, 8.651, 1.544], [1.81, 3.21, 6.818]]}}, "structure_relaxed_by_dft": {"cubic_cell_side_angstrom": 10.743, "positions_angstrom": {"Al": [[2.753, 2.536, 4.102], [4.333, 5.415, 10.395], [2.716, 1.766, 1.225], [5.626, 5.915, 5.209], [0.137, 6.486, 5.682], [7.304, 3.362, 6.069], [9.42, 8.845, 6.953], [5.151, 8.426, 10.296], [8.878, 5.79, 7.768], [5.179, 6.972, 2.19], [6.299, 4.254, 8.604], [1.926, 8.41, 5.642], [8.475, 0.356, 1.856], [10.664, 1.771, 10.741], [7.713, 0.506, 7.168], [8.468, 0.44, 4.584], [3.156, 5.513, 4.473], [8.648, 5.567, 4.416], [6.896, 7.427, 8.581], [4.178, 3.88, 7.269]], "O": [[9.31, 5.73, 6.002], [4.818, 10.157, 3.048], [3.691, 9.036, 9.593], [3.727, 1.236, 4.574], [0.123, 8.331, 5.936], [10.154, 1.115, 1.589], [1.667, 3.328, 5.199], [0.361, 8.878, 10.712], [1.432, 9.246, 8.322], [6.7, 7.799, 2.03], [3.328, 8.409, 6.931], [6.966, 5.734, 7.997], [0.417, 2.808, 7.517], [9.167, 1.196, 7.739], [9.626, 2.822, 9.711], [9.701, 9.593, 8.501], [3.123, 0.106, 1.098], [0.138, 6.222, 7.592], [4.562, 4.423, 8.955], [7.544, 1.622, 5.675], [1.057, 7.367, 2.025], [8.147, 7.207, 4.009], [8.455, 7.569, 7.691], [5.006, 5.308, 1.394], [10.466, 6.032, 3.898], [9.334, 8.274, 1.781], [2.227, 4.658, 7.419], [2.111, 5.239, 3.129], [5.727, 7.521, 5.727], [6.774, 0.251, 8.616], [1.403, 2.749, 0.406], [5.033, 10.029, 5.724], [5.553, 10.268, 0.317], [7.946, 1.6, 2.946], [7.002, 8.661, 9.986], [4.318, 8.303, 1.274], [3.952, 3.766, 3.603], [1.707, 1.667, 2.822], [3.162, 2.436, 7.169], [8.39, 10.02, 6.034], [4.634, 6.361, 3.744], [7.033, 3.518, 9.954], [1.95, 6.657, 5.337], [5.915, 3.31, 7.156], [0.798, 4.749, 9.571], [0.286, 4.943, 1.4], [7.001, 4.858, 5.136], [5.678, 8.567, 7.988], [4.231, 5.05, 5.897], [8.95, 5.338, 9.607], [0.578, 0.554, 9.786], [0.655, 9.87, 2.467], [8.085, 0.225, 0.218], [8.794, 3.96, 3.703], [2.697, 9.514, 4.577], [10.2, 0.749, 4.206], [2.781, 5.115, 0.33], [8.096, 9.903, 3.176], [4.124, 2.752, 1.271], [2.44, 6.811, 8.854], [6.373, 3.553, 2.569], [8.614, 3.729, 7.37], [8.652, 3.574, 1.165], [5.375, 6.743, 9.954]], "Si": [[4.832, 3.846, 2.221], [8.508, 3.996, 10.346], [9.652, 2.636, 8.002], [0.273, 9.783, 9.353], [5.009, 8.639, 6.56], [1.391, 5.663, 8.395], [0.758, 5.896, 2.656], [1.362, 4.448, 0.297], [8.044, 8.229, 2.797], [4.033, 10.433, 4.482], [4.391, 9.965, 1.498], [6.948, 10.305, 10.05], [7.946, 3.212, 2.598], [2.758, 8.381, 8.532], [0.373, 0.657, 2.908], [0.168, 8.607, 1.541], [1.791, 3.168, 6.799]]}}, "run_times": ["melt and quench on the learned potential PET-MAD-S 1.6 (with VASP's single points, to correct its pressure), 6 runs (101 atoms): 6,151 to 7,546 s each on 4 vCPUs (AMD EPYC).", "r²SCAN+rVV10 relaxation in VASP, 6 runs (101 atoms): 190 to 392 s each on 16 vCPUs (AMD EPYC, Intel Xeon).", "r²SCAN response to a field in VASP, 4 runs (101 atoms): 513 to 1,297 s each on 16 vCPUs (AMD EPYC, Intel Xeon).", "r²SCAN+rVV10 force constants in VASP, 4 runs (101 atoms): 355 to 658 s each on 16 vCPUs (AMD EPYC).", "r²SCAN+rVV10 elastic constants in VASP, 5 runs (101 atoms): 469 to 1,072 s each on 16 vCPUs (AMD EPYC, Intel Xeon).", "HSE06 levels in VASP, 4 runs (101 atoms): 97 to 176 s each on 16 vCPUs (AMD EPYC, Intel Xeon).", "r²SCAN optical spectrum in VASP, 4 runs (101 atoms): 340 to 566 s each on 16 vCPUs (AMD EPYC).", "r²SCAN+rVV10 elastic constants in VASP, with no result: 901 s on 16 vCPUs (AMD EPYC)."]}